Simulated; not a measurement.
{"formula": "Cs2CdGe3S8", "space_group": "P2_12_12_1", "property": "the gap and the moments in a hybrid functional", "method": {"name": "a hybrid functional, starting from the crystal as relaxed in r²SCAN+rVV10", "program": "dft", "settings": {"hybrid": "PBE0"}, "run_in": "PBE0", "as_run": ["The DFT code calculated the crystal as relaxed in r²SCAN+rVV10, with no atom moved, in PBE0, which has 25% exact exchange at every range, with the rest of exchange and correlation from PBE."], "in_general": "Bands and any moments are made self-consistent in the hybrid from the ground state's magnetic order, with atoms held and without spin–orbit coupling. The less a crystal screens, the more exact exchange it needs. In our tests against 125 nonmagnetic solids' measured gaps, HSE06 was mostly nearer where PBE0 gave under 5 eV, which averaged 0.5 too wide. PBE0 was nearer above. Beyond 6.5 eV both fell short. The DFT code gives the levels and the moments, and our own scripts find the band edges among them."}, "notes": ["The DFT code calculated the crystal as relaxed in r²SCAN+rVV10, with no atom moved, in PBE0, which has 25% exact exchange at every range, with the rest of exchange and correlation from PBE."], "structure": {"cell": {"a": 7.422, "b": 12.317, "c": 17.122}, "sites": [["Cs", "4a", 0.2314, 0.1901, 0.3485], ["Cs", "4a", 0.2466, 0.1273, 0.9469], ["Cd", "4a", 0.026, 1, 0.6527], ["Ge", "4a", 0.0258, 0.5291, 0.3455], ["Ge", "4a", 0.2339, 0.5503, 0.6762], ["Ge", "4a", 0.2398, 0.5582, 0.017], ["S", "4a", 0.0025, 0.1216, 0.7713], ["S", "4a", 0.0056, 0.4186, 0.2383], ["S", "4a", 0.0088, 0.1201, 0.5319], ["S", "4a", 0.0095, 0.4094, 0.4477], ["S", "4a", 0.2137, 0.1309, 0.1506], ["S", "4a", 0.2153, 0.3744, 0.6377], ["S", "4a", 0.2317, 0.382, 0.0539], ["S", "4a", 0.2369, 0.3696, 0.8428]], "relaxed_in": "r²SCAN+rVV10", "starting_structure": "a measured one from the Crystallography Open Database"}, "values": {"band_gap_by_PBE0_in_eV": 4.13}, "notes_on_the_results": {"notes": ["Band gap (PBE0): 4.13 eV, direct, at Γ. The valence bands are as high at a point near k = (0, 0.22, 0), to within 0.01 eV. r²SCAN+rVV10's own gap is 2.69 eV, and direct, at a point near k = (0, 0.22, 0). Here k is in the reciprocal axes of the conventional cell."]}, "run_times": {"this_calculation": ["PBE0 single point with band energies (56 atoms, 4 k-points, bands at 8 k-points): 19 min on 32 vCPUs (Intel Xeon)."]}}